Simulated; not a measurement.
{"formula": "Ca3Pt4Zn7", "space_group": "C2/m", "property": "relaxed structure and formation energy", "method": {"name": "r²SCAN", "program": "our DFT code", "known_error": "On alloys and other crystals with few anions or none in our tests, it missed measured formation enthalpies by 0.05 eV per atom and volumes by 1.5% on average. Its competing phases and elements may have used any of our builds. Put on one zero, their energies agreed within 0.13 meV per atom in nine of ten, but about one magnetic run in fifty ended in another state."}, "notes": ["A learned potential took the relaxation's first steps, and DFT finished it. No distortion of lower symmetry was looked for, except any that an order of spins or orbitals brings, so the crystal may be unstable against one.", "The values with spin–orbit coupling rest on a further run, with no atom moved. All the others leave it out. In our tests on six compounds, our DFT code and VASP differed by 0.01 eV per atom on average in the coupling's effect on the formation energy.", "The hull is built from a list of measured and predicted phases of these elements, in the same method. Most of those were relaxed by a learned potential and then loosely by DFT, which in a few left the potential's cell as it was.", "In our tests the cohesive energies of 22 transition metals missed by 0.4 eV per atom on average, and a compound carries its elements' errors in proportion.", "The states at the Fermi level are averaged over about 0.1 eV.", "A label such as Ca1 counts that element's sites, in the structure's order.", "The formation energy is relative to fcc Ca, fcc Pt and hcp Zn.", "Our list of phases has no other structure of this formula, so none was compared."], "structure": {"cell": {"a": 15.493, "b": 4.287, "c": 9.301, "beta": 124.72}, "sites": [["Ca", "2a", 0, 0, 0], ["Ca", "4i", 0.3017, 0, 0.2973], ["Pt", "4i", 0.1158, 0, 0.8292], ["Pt", "4i", 0.3337, 0, 0.7085], ["Zn", "2c", 0, 0, 0.5], ["Zn", "4i", 0.1445, 0, 0.4185], ["Zn", "4i", 0.3209, 0, 0.974], ["Zn", "4i", 0.4981, 0, 0.7112]], "relaxed_in": "r²SCAN", "before_relaxation": {"source": "a calculated one from the Alexandria database", "space_group": "C2/m", "cell": {"a": 15.66, "b": 4.325, "c": 9.45, "beta": 124.99}, "sites": [["Ca", "2a", 0, 0, 0], ["Ca", "4i", 0.3023, 0, 0.2965], ["Pt", "4i", 0.1158, 0, 0.8295], ["Pt", "4i", 0.3345, 0, 0.713], ["Zn", "2c", 0, 0, 0.5], ["Zn", "4i", 0.1471, 0, 0.42], ["Zn", "4i", 0.3211, 0, 0.9745], ["Zn", "4i", 0.4968, 0, 0.7088]]}}, "values": {"formation_energy_eV_per_atom": -0.678, "energy_above_hull_meV_per_atom": 27, "cohesive_energy_eV_per_atom": 3.48, "band_gap_eV": 0.0, "states_at_fermi_level_per_eV_per_atom": 0.39, "unenhanced_sommerfeld_coefficient_mJ_per_K2_per_mol_of_atoms": 0.92, "density_g_per_cm3": 8.88, "volume_Å3_per_atom": 18.14, "magnetic_order": "none", "formation_energy_with_spin_orbit_eV_per_atom": -0.654, "band_gap_with_spin_orbit_eV": 0.0, "states_at_fermi_level_with_spin_orbit_per_eV_per_atom": 0.39, "dimensions_of_bonding": 3, "is_polar": false, "nearest_neighbours_Å": {"Pt–Zn": 2.52, "Ca–Pt": 2.98}, "neighbours": {"Ca1": "6 Pt (2 at 3.00 and 4 at 3.26 Å) and 10 Zn (2 at 3.20, 4 at 3.40 and 4 at 3.42 Å)", "Ca2": "4 Pt (2 at 2.98 and 2 at 3.05 Å) and 10 Zn at 3.02 to 3.32 Å", "Pt1": "6 Zn (1 at 2.52, 4 at 2.62 and 1 at 2.65 Å) and 3 Ca (1 at 3.00 and 2 at 3.05 Å)", "Pt2": "5 Zn at 2.53 to 2.62 Å and 4 Ca (2 at 2.98 and 2 at 3.26 Å)", "Zn1": "2 Pt at 2.52 Å, 6 Zn (2 at 2.74 and 4 at 2.92 Å) and 4 Ca at 3.32 Å [distorted cuboctahedron]", "Zn2": "3 Pt (2 at 2.56 and 1 at 2.62 Å), 3 Zn (1 at 2.74 and 2 at 2.81 Å) and 4 Ca (2 at 3.13, 1 at 3.20 and 1 at 3.21 Å)", "Zn3": "4 Pt (1 at 2.59, 2 at 2.62 and 1 at 2.65 Å), 1 Zn at 2.66 Å and 5 Ca (2 at 3.02, 1 at 3.19 and 2 at 3.40 Å) [2 more Zn at 3.30 Å]", "Zn4": "3 Pt (1 at 2.53 and 2 at 2.62 Å), 5 Zn (1 at 2.66, 2 at 2.81 and 2 at 2.92 Å) and 4 Ca (1 at 3.15, 1 at 3.28 and 2 at 3.42 Å)"}, "shortest_distances_of_other_pairs_Å": {"Ca–Ca": 3.84, "Pt–Pt": 3.86}, "lowest_mixture_of_other_formulas": [{"formula": "CaPt2Zn4", "space_group": "P4_2/mnm", "share_of_atoms": 0.534, "formation_energy_eV_per_atom": -0.65, "structure_is_from": "Alexandria"}, {"formula": "CaPtZn", "space_group": "Pnma", "share_of_atoms": 0.4, "formation_energy_eV_per_atom": -0.862, "structure_is_by_analogy": true}, {"formula": "Ca4Zn51", "space_group": "R-3", "share_of_atoms": 0.067, "formation_energy_eV_per_atom": -0.196, "structure_is_from": "the Materials Project"}], "energy_above_that_mixture_meV_per_atom": 27}, "notes_on_the_results": {"notes": ["No lower state came from starting with parallel or opposed spins."]}, "run_times": {"relaxation_and_ground_state": ["The learned potential PET-MAD, first guess at the structure, which DFT may not use (14 atoms): 12 s on 4 vCPUs (Intel Xeon).", "Our DFT code, r²SCAN single point, 4 runs (14 atoms): from 19 s (135 k-points, light settings) to 26 s (40 k-points, spin-polarised) on 4 vCPUs (AMD EPYC), summing to 85 s.", "Our DFT code, r²SCAN single point, 9 runs: from 8 s (14 atoms, 135 k-points, spin-polarised, light settings) to 33 s (28 atoms, 72 k-points, spin-polarised, light settings) on 16 vCPUs (AMD EPYC), summing to 2.3 min.", "Our DFT code, r²SCAN relaxation (14 atoms, 144 k-points, 6 steps): 18 s on 16 vCPUs (AMD EPYC).", "Our DFT code, r²SCAN single point with band energies (14 atoms, 189 k-points, bands at 270 k-points): 33 s on 16 vCPUs (AMD EPYC).", "Our DFT code, r²SCAN single point with density of states (14 atoms, 108 k-points, 864-point k-mesh for the density of states): 25 s on 16 vCPUs (AMD EPYC).", "Our DFT code, r²SCAN+SOC single point with density of states (14 atoms, 108 k-points, 864-point k-mesh for the density of states): 79 s on 16 vCPUs (AMD EPYC).", "Together these used 85 vCPU-minutes."]}}